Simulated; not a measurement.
{"formula": "KAgPuCl6", "space_group": "P-31c", "property": "band gap", "method": {"name": "HSE06, without phonons or spin–orbit coupling", "program": "dft", "known_error": "We have no test on such magnets, and in our tests on four magnetic dioxides of actinides HSE06 missed the measured gap by 0.3 eV on average."}, "notes": ["Whether the gap is direct is judged in the zone of the magnetic cell, which is twice as large as the crystal's primitive cell and folds its bands.", "Spin–orbit coupling, which is left out, splits a partly filled f shell, and may change this gap markedly.", "The remaining notes are on the crystal's structure and ground state.", "A partly filled 5f shell has several states in r²SCAN, and a calculation can end in one that is up to 0.1 eV per atom above the lowest, with another gap and another ranking of the magnetic orders.", "r²SCAN puts the filled 5f levels of plutonium too high and the empty ones too low, so the real gap may be much wider than r²SCAN's, as it was by 1.5 to 2 eV in our tests of three dioxides.", "r²SCAN+rVV10 can choose the wrong magnetic order, or give one to a crystal that really has none."], "caution": "The crystal's structure or ground state is in some doubt; see the notes after the results.", "values": {"band_gap_eV": 1.9, "gap_type": "direct", "least_direct_gap_eV": 1.9, "band_gap_with_spin_orbit_eV": null}, "structure": {"cell": {"a": 6.869, "c": 13.228}, "sites": [["K", "2b", 0, 0, 0], ["Ag", "2c", "1/3", "2/3", 0.25], ["Pu", "2d", "2/3", "1/3", 0.25], ["Cl", "12i", 0.0132, 0.3682, 0.6355]], "relaxed_in": "r²SCAN+rVV10", "starting_structure": "a calculated one from the Alexandria database"}, "ground_state": {"method": "r²SCAN+rVV10", "program": "dft", "energy_above_hull_meV_per_atom": 25, "band_gap_eV": 0.69, "band_gap_with_spin_orbit_eV": 0.82, "magnetic_order": "antiferromagnetic", "kind_of_order_is_decided_in_this_method": false}, "notes_on_the_results": {"notes": ["HSE06 with spin–orbit coupling isn't set up here for magnets. The change that the coupling makes in r²SCAN+rVV10 would leave a gap of 2.03 eV, but what it does to this partly filled shell there needn't hold in HSE06.", "The remaining notes are on the crystal's structure and ground state.", "The ground state's moments on plutonium are the spins alone, without the orbital moments that spin–orbit coupling brings. The real moments on plutonium, and their order, may be quite different, or they may vanish.", "In its magnetic order, a distortion strains the crystal by up to 1.1% and shifts atoms by up to 0.04 Å, which is averaged out in the structure that is given.", "The ground state's band edges weren't searched for again with spin–orbit coupling, so its gap with that may be too wide.", "Its orders lie further apart than couplings of spins could put them, mostly by their fillings of the 5f orbitals, so the order is in doubt."]}, "run_times": {"this_property": ["HSE06 single point with band energies, 2 runs (36 atoms, 6 k-points, bands at 6 k-points, spin-polarised): 22 to 32 min each on 32 vCPUs (Intel Xeon).", "PBEsol+U single point, 2 runs (36 atoms, 4 k-points, spin-polarised): 46 to 80 s each on 4 vCPUs (Intel Xeon).", "PBEsol+U search for the lowest filling of the orbitals (36 atoms, 4 k-points, spin-polarised, light settings): 1.8 min on 16 vCPUs (Intel Xeon).", "Together these used 29 vCPU-hours."]}}